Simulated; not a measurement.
{"series": "Loss of CO from Fe(CO)4Z (Z neutral) as a neutral molecule, in the gas", "what_changes": "the ligand Z, which stays", "about": "These values are gathered from the members' own records, and the series may have further members that aren't given here. A pair of members is compared in the methods that have both. The methods disagree on it if two put it in opposite orders, each by more than any stated margin, and it's otherwise too close to tell if one is within that margin. Signs are counted likewise. A percentage is null where the mean size is within the margin. Agreement between methods doesn't show that they're right.", "quantities": [{"quantity": "the reaction's enthalpy at 298 K, in kJ/mol", "methods_and_checks": ["Single points, in Gaussian bases, on PBE0-D3(BJ) structures, with shared vibrational and spin–orbit terms. CCSD(T) is in a triple-zeta basis, with MP2's correction to quadruple zeta. A member may never have been made. The check that follows covers only the members that are marked as within it. On 25 measured binding enthalpies of neutral ligands (mostly CO on transition metals, and amines and ethers on group 13), ωB97M-V is off by a mean of 13 kJ/mol (12%), and misses the marks that were set beforehand."], "members": [{"member": "Fe(C2H4)(CO)4 (Z = C2H4, ethylene)", "note": "It's within the check. ωB97M-V's reaction energy is 44 kJ/mol below CCSD(T)'s 184 (both electronic), so the main value is unsure. The methods disagree on the spin of Fe(C2H4)(CO)3: the singlet is lower in ωB97M(2). Every value is for the triplet. CCSD(T) is unsure for Fe(C2H4)(CO)4, whose T1 diagnostic is 0.043. Its own record has more doubts.", "ωB97M-V": 127.0, "PBE0-D3(BJ)": 142.6, "r²SCAN-D4": 171.9, "ωB97M(2)": 259.6, "CCSD(T)": 171.1}, {"member": "Fe(vtms)(CO)4 (Z = vtms, vinyltrimethylsilane)", "note": "It's within the check. The methods disagree on the spin of Fe(vtms)(CO)3: the triplet is lower in PBE0-D3(BJ). Every value is for the singlet. CCSD(T) is unsure for Fe(vtms)(CO)3, whose T1 diagnostic is 0.041.", "ωB97M-V": 113.0, "PBE0-D3(BJ)": 136.1, "r²SCAN-D4": 148.1, "ωB97M(2)": 156.7, "CCSD(T)": 124.5}, {"member": "Fe(C2Me2)(CO)4 (Z = C2Me2, 2-butyne)", "note": "It's within the check. CCSD(T) is unsure for Fe(C2Me2)(CO)3, whose T1 diagnostic is 0.046.", "ωB97M-V": 63.8, "PBE0-D3(BJ)": 76.5, "r²SCAN-D4": 82.7, "ωB97M(2)": 95.7, "CCSD(T)": 70.3}, {"member": "Fe(CO)5 (Z = CO, carbonyl)", "note": "It's within the check. ωB97M-V's reaction energy is 54 kJ/mol below CCSD(T)'s 199 (both electronic), so the main value is unsure. The methods disagree on the spin of Fe(CO)4: the singlet is lower in ωB97M(2). Every value is for the triplet. The DFT code warned of Fe(CO)5 in CCSD(T) (failed full ci check), so that method's value is less sure. CCSD(T) is unsure for Fe(CO)4, whose T1 diagnostic is 0.046. Its own record has more doubts.", "ωB97M-V": 134.1, "PBE0-D3(BJ)": 157.1, "r²SCAN-D4": 182.1, "ωB97M(2)": 254.5, "CCSD(T)": 188.2}, {"member": "Fe(CO)4(N2) (Z = N2, dinitrogen)", "note": "It's within the check. ωB97M-V's reaction energy is 39 kJ/mol below CCSD(T)'s 155 (both electronic), so the main value is unsure. The methods disagree on the spin of Fe(CO)3(N2): the singlet is lower in ωB97M(2). Every value is for the triplet. The DFT code warned of Fe(CO)4(N2) in CCSD(T) (failed full ci check), so that method's value is less sure. CCSD(T) is unsure for Fe(CO)3(N2), whose T1 diagnostic is 0.041. Its own record has more doubts.", "ωB97M-V": 106.2, "PBE0-D3(BJ)": 124.5, "r²SCAN-D4": 148.8, "ωB97M(2)": 214.4, "CCSD(T)": 144.8}, {"member": "Fe(CO)4(CNMe) (Z = CNMe, methyl isocyanide)", "note": "It's within the check. ωB97M-V's reaction energy is 49 kJ/mol below CCSD(T)'s 192 (both electronic), so the main value is unsure. The methods disagree on the spin of Fe(CO)3(CNMe): the singlet is lower in ωB97M(2). Every value is for the triplet. CCSD(T) is unsure for Fe(CO)3(CNMe), whose T1 diagnostic is 0.045. Its own record has more doubts.", "ωB97M-V": 131.3, "PBE0-D3(BJ)": 159.5, "r²SCAN-D4": 184.8, "ωB97M(2)": 263.4, "CCSD(T)": 180.7}, {"member": "Fe(CO)4(PF3) (Z = PF3, trifluorophosphine)", "note": "It's within the check. ωB97M-V's reaction energy is 42 kJ/mol below CCSD(T)'s 191 (both electronic), so the main value is unsure. Its own record has more doubts.", "ωB97M-V": 138.5, "PBE0-D3(BJ)": 160.3, "r²SCAN-D4": 185.9, "ωB97M(2)": 263.1, "CCSD(T)": 180.7}, {"member": "Fe(CO)4(PH3) (Z = PH3, phosphine)", "note": "It's within the check. ωB97M-V's reaction energy is 49 kJ/mol below CCSD(T)'s 188 (both electronic), so the main value is unsure. The methods disagree on the spin of Fe(CO)3(PH3): the singlet is lower in ωB97M(2). Every value is for the triplet. The DFT code warned of Fe(CO)4(PH3) in CCSD(T) (failed full ci check), so that method's value is less sure. CCSD(T) is unsure for Fe(CO)3(PH3), whose T1 diagnostic is 0.041. Its own record has more doubts.", "ωB97M-V": 126.7, "PBE0-D3(BJ)": 154.9, "r²SCAN-D4": 185.1, "ωB97M(2)": 272.9, "CCSD(T)": 175.7}, {"member": "Fe(CO)4(PMe3) (Z = PMe3, trimethylphosphine)", "note": "It's within the check. ωB97M-V's reaction energy is 42 kJ/mol below CCSD(T)'s 207 (both electronic), so the main value is unsure. The methods disagree on the spin of Fe(CO)3(PMe3): the singlet is lower in ωB97M(2). Every value is for the triplet. The DFT code warned of Fe(CO)4(PMe3) in CCSD(T) (failed full ci check), so that method's value is less sure. Its own record has more doubts.", "ωB97M-V": 154.1, "PBE0-D3(BJ)": 178.4, "r²SCAN-D4": 210.4, "ωB97M(2)": 295.2, "CCSD(T)": 196.5}, {"member": "Fe(CO)4(PEt3) (Z = PEt3, triethylphosphine)", "note": "It's within the check. Without the double hybrid the functionals' values of the reaction energy still span 56 kJ/mol, and no CCSD(T) decides between them. The methods disagree on the spin of Fe(CO)3(PEt3): the singlet is lower in ωB97M(2). Every value is for the triplet. Its own record has more doubts.", "ωB97M-V": 156.3, "PBE0-D3(BJ)": 179.4, "r²SCAN-D4": 212.1, "ωB97M(2)": 299.9}, {"member": "Fe(CO)4(NH3) (Z = NH3, ammine)", "note": "It's within the check. ωB97M-V's reaction energy is 39 kJ/mol below CCSD(T)'s 144 (both electronic), so the main value is unsure. The methods disagree on the spin of Fe(CO)3(NH3): the singlet is lower in ωB97M(2). Every value is for the triplet. The DFT code warned of Fe(CO)4(NH3) in CCSD(T) (failed full ci check), so that method's value is less sure. CCSD(T) is unsure for Fe(CO)3(NH3), whose T1 diagnostic is 0.053. Its own record has more doubts.", "ωB97M-V": 93.8, "PBE0-D3(BJ)": 111.7, "r²SCAN-D4": 144.0, "ωB97M(2)": 212.5, "CCSD(T)": 132.3}, {"member": "Fe(CO)4(NMe3) (Z = NMe3, trimethylamine)", "note": "It's within the check. ωB97M-V's reaction energy is 37 kJ/mol below CCSD(T)'s 146 (both electronic), so the main value is unsure. The methods disagree on the spin of Fe(CO)3(NMe3): the singlet is lower in ωB97M(2). Every value is for the triplet. CCSD(T) is unsure for Fe(CO)3(NMe3), whose T1 diagnostic is 0.046. The DFT code warned of Fe(CO)3(NMe3) in CCSD(T) (failed full ci check), so that method's value is less sure. Its own record has more doubts.", "ωB97M-V": 97.6, "PBE0-D3(BJ)": 111.0, "r²SCAN-D4": 145.3, "ωB97M(2)": 220.2, "CCSD(T)": 134.3}, {"member": "Fe(CO)4(py) (Z = py, pyridine)", "note": "It's within the check. ωB97M-V's reaction energy is 38 kJ/mol below CCSD(T)'s 146 (both electronic), so the main value is unsure. The methods disagree on the spin of Fe(CO)3(py): the singlet is lower in ωB97M(2). Every value is for the triplet. CCSD(T) is unsure for Fe(CO)3(py), whose T1 diagnostic is 0.046. Its own record has more doubts.", "ωB97M-V": 97.9, "PBE0-D3(BJ)": 113.9, "r²SCAN-D4": 144.3, "ωB97M(2)": 216.0, "CCSD(T)": 135.9}, {"member": "Fe(CO)4(NCMe) (Z = NCMe, acetonitrile)", "note": "It's within the check. ωB97M-V's reaction energy is 40 kJ/mol below CCSD(T)'s 146 (both electronic), so the main value is unsure. The methods disagree on the spin of Fe(CO)3(NCMe): the singlet is lower in ωB97M(2). Every value is for the triplet. CCSD(T) is unsure for Fe(CO)3(NCMe), whose T1 diagnostic is 0.049. Its own record has more doubts.", "ωB97M-V": 95.5, "PBE0-D3(BJ)": 114.1, "r²SCAN-D4": 138.7, "ωB97M(2)": 208.3, "CCSD(T)": 135.7}, {"member": "Fe(CO)4(OH2) (Z = OH2, aqua)", "note": "It's within the check. ωB97M-V's reaction energy is 36 kJ/mol below CCSD(T)'s 132 (both electronic), so the main value is unsure. The methods disagree on the spin of Fe(CO)3(OH2): the singlet is lower in ωB97M(2). Every value is for the triplet. CCSD(T) is unsure for Fe(CO)3(OH2), whose T1 diagnostic is 0.052. The DFT code warned of Fe(CO)3(OH2) in CCSD(T) (failed full ci check), so that method's value is less sure. Its own record has more doubts.", "ωB97M-V": 85.8, "PBE0-D3(BJ)": 98.7, "r²SCAN-D4": 131.0, "ωB97M(2)": 194.4, "CCSD(T)": 121.7}, {"member": "Fe(CO)4(thf) (Z = thf, tetrahydrofuran)", "note": "It's within the check. ωB97M-V's reaction energy is 34 kJ/mol below CCSD(T)'s 134 (both electronic), so the main value is unsure. The methods disagree on the spin of Fe(CO)3(thf): the singlet is lower in ωB97M(2). Every value is for the triplet. CCSD(T) is unsure for Fe(CO)3(thf), whose T1 diagnostic is 0.045. The DFT code warned of Fe(CO)3(thf) in CCSD(T) (failed full ci check), so that method's value is less sure. Its own record has more doubts.", "ωB97M-V": 90.2, "PBE0-D3(BJ)": 101.1, "r²SCAN-D4": 133.1, "ωB97M(2)": 198.5, "CCSD(T)": 124.6}, {"member": "Fe(CO)4(SMe2) (Z = SMe2, dimethyl sulfide)", "note": "It's within the check. ωB97M-V's reaction energy is 43 kJ/mol below CCSD(T)'s 166 (both electronic), so the main value is unsure. The methods disagree on the spin of Fe(CO)3(SMe2): the singlet is lower in ωB97M(2). Every value is for the triplet. CCSD(T) is unsure for Fe(CO)3(SMe2), whose T1 diagnostic is 0.040. Its own record has more doubts.", "ωB97M-V": 113.2, "PBE0-D3(BJ)": 135.5, "r²SCAN-D4": 167.6, "ωB97M(2)": 246.3, "CCSD(T)": 155.8}], "agreement": {"margin": 4.0, "all methods": {"on_each_member's_sign": {"agree": 17, "disagree": 0}, "on_each_pair's_order": {"agree": 106, "disagree": 14, "too_close_to_tell": 16}}, "PBE0-D3(BJ) against ωB97M-V": {"on_each_member's_sign": {"agree": 17, "disagree": 0}, "on_each_pair's_order": {"agree": 121, "disagree": 0, "too_close_to_tell": 15}, "mean_difference": 19.4, "mean_absolute_difference_as_percent_of_the_mean_size": 17.2, "mean_absolute_difference_in_changes_between_members_as_percent_of_their_mean_size": 21.3}, "r²SCAN-D4 against ωB97M-V": {"on_each_member's_sign": {"agree": 17, "disagree": 0}, "on_each_pair's_order": {"agree": 115, "disagree": 0, "too_close_to_tell": 21}, "mean_difference": 46.5, "mean_absolute_difference_as_percent_of_the_mean_size": 41.1, "mean_absolute_difference_in_changes_between_members_as_percent_of_their_mean_size": 33.2}, "ωB97M(2) against ωB97M-V": {"on_each_member's_sign": {"agree": 17, "disagree": 0}, "on_each_pair's_order": {"agree": 108, "disagree": 12, "too_close_to_tell": 16}, "mean_difference": 115.0, "mean_absolute_difference_as_percent_of_the_mean_size": 101.1, "mean_absolute_difference_in_changes_between_members_as_percent_of_their_mean_size": 105.0}, "CCSD(T) against ωB97M-V": {"on_each_member's_sign": {"agree": 16, "disagree": 0}, "on_each_pair's_order": {"agree": 100, "disagree": 6, "too_close_to_tell": 14}, "mean_difference": 37.8, "mean_absolute_difference_as_percent_of_the_mean_size": 34.2, "mean_absolute_difference_in_changes_between_members_as_percent_of_their_mean_size": 46.3}}}, {"quantity": "the length of the bond that breaks, in Å", "methods_and_checks": ["Relaxed in PBE0-D3(BJ), in the DFT code. On 33 measured gas-phase bond lengths, PBE0-D3(BJ) is off by a mean of 0.009 Å (0.5%), and passes the marks that were set beforehand."], "members": [{"member": "Fe(C2H4)(CO)4 (Z = C2H4, ethylene)", "PBE0-D3(BJ)": 1.793}, {"member": "Fe(vtms)(CO)4 (Z = vtms, vinyltrimethylsilane)", "PBE0-D3(BJ)": 1.794}, {"member": "Fe(C2Me2)(CO)4 (Z = C2Me2, 2-butyne)", "PBE0-D3(BJ)": 1.798}, {"member": "Fe(CO)5 (Z = CO, carbonyl)", "PBE0-D3(BJ)": 1.794}, {"member": "Fe(CO)4(N2) (Z = N2, dinitrogen)", "PBE0-D3(BJ)": 1.797}, {"member": "Fe(CO)4(CNMe) (Z = CNMe, methyl isocyanide)", "PBE0-D3(BJ)": 1.782}, {"member": "Fe(CO)4(PF3) (Z = PF3, trifluorophosphine)", "PBE0-D3(BJ)": 1.79}, {"member": "Fe(CO)4(PH3) (Z = PH3, phosphine)", "PBE0-D3(BJ)": 1.775}, {"member": "Fe(CO)4(PMe3) (Z = PMe3, trimethylphosphine)", "PBE0-D3(BJ)": 1.771}, {"member": "Fe(CO)4(PEt3) (Z = PEt3, triethylphosphine)", "PBE0-D3(BJ)": 1.767}, {"member": "Fe(CO)4(NH3) (Z = NH3, ammine)", "PBE0-D3(BJ)": 1.786}, {"member": "Fe(CO)4(NMe3) (Z = NMe3, trimethylamine)", "PBE0-D3(BJ)": 1.782}, {"member": "Fe(CO)4(py) (Z = py, pyridine)", "PBE0-D3(BJ)": 1.787}, {"member": "Fe(CO)4(NCMe) (Z = NCMe, acetonitrile)", "PBE0-D3(BJ)": 1.79}, {"member": "Fe(CO)4(OH2) (Z = OH2, aqua)", "PBE0-D3(BJ)": 1.796}, {"member": "Fe(CO)4(thf) (Z = thf, tetrahydrofuran)", "PBE0-D3(BJ)": 1.793}, {"member": "Fe(CO)4(SMe2) (Z = SMe2, dimethyl sulfide)", "PBE0-D3(BJ)": 1.78}]}]}